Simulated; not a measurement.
{"formula": "Cu2NiSn3S8", "space_group": "R-3m", "property": "orbital make-up of the electronic states", "method": {"name": "r²SCAN, with Löwdin's projections of the states", "program": "our DFT code", "known_error": "In our tests on 61 crystals, our DFT code and VASP agreed within 0.05 eV on a centre and 1 point on a share nine times in ten, but another choice of orbitals often changes a share by 10 to 60% of itself, and typically moves a centre by 0.1 eV, or by 0.3 for an early metal's d and 0.7 for a metal's p."}, "notes": ["Our DFT code projects the states on free atoms' orbitals, made orthogonal by Löwdin's method, and our own script averages over energy, so counts and shares are approximate.", "A shell's centre is the mean energy of the middle 80% of its filled states, over all its element's atoms, and its marks are the means around their 10% and 90% points. Its count includes its share of the bonds, so a formally empty shell has one too.", "Energies are from the valence-band top, and states are counted down to −12 eV, or −17 for Sn 5s, Sn 5p and S 3p. A shell may have gaps between its marks, so its centre is a mean and needn't be a level. Weight in a distant band can pull a mark far out, and the centre too.", "The shares of the highest filled and the lowest empty state are means over any states that are degenerate with them. Those within 0.3 eV can differ, since a flatter band nearby can outweigh that state.", "The rest of the states lies in shells that aren't named, such as most elements' outer s, or in no orbital, as between the atoms. Most metals' empty p shells aren't projected on, so their neighbours' counts and shares take in part of that weight.", "These states are calculated without spin–orbit coupling, which would split Sn 5p.", "The remaining notes are on the crystal's structure and ground state.", "r²SCAN can choose the wrong magnetic order, or give one to a crystal that really has none."], "caution": "The crystal's structure or ground state is in some doubt; see the notes after the results.", "values": {"filled_shells": {"Cu 3d": {"electrons_per_atom": 9.7, "centre_eV": -1.7, "lower_mark_eV": -3.4, "upper_mark_eV": -0.6}, "Ni 3d": {"electrons_per_atom": 8.5, "centre_eV": -2.46, "lower_mark_eV": -4.5, "upper_mark_eV": -1.2}, "Sn 5s": {"electrons_per_atom": 1.2, "centre_eV": -8.44, "lower_mark_eV": -14.5, "upper_mark_eV": -4.2}, "Sn 5p": {"electrons_per_atom": 2.0, "centre_eV": null, "lower_mark_eV": null, "upper_mark_eV": -2.3}, "S 3p": {"electrons_per_atom": 4.7, "centre_eV": -3.38, "lower_mark_eV": -6.2, "upper_mark_eV": -0.9}}, "shares_within_0.3_eV_of_the_valence_band_top_percent": {"S 3p": 57, "Cu 3d": 28, "Ni 3d": 10, "Sn 5p": 1, "the rest": 3}, "shares_within_0.3_eV_of_the_conduction_band_bottom_percent": {"S 3p": 45, "Sn 5s": 29, "Cu 3d": 11, "Ni 3d": 4, "Sn 5p": 1, "the rest": 9}, "shares_of_the_highest_filled_state_percent": {"S 3p": 64, "Ni 3d": 16, "Cu 3d": 16, "Sn 5p": 1, "Sn 5s": 1, "the rest": 2}, "shares_of_the_lowest_empty_state_percent": {"S 3p": 43, "Sn 5s": 25, "Cu 3d": 15, "Ni 3d": 8, "the rest": 9}}, "structure": {"cell": {"a": 7.336, "c": 17.683}, "sites": [["Cu", "6c", 0, 0, 0.3849], ["Ni", "3a", 0, 0, 0], ["Sn", "9d", 0.5, 0, 0.5], ["S", "6c", 0, 0, 0.2516], ["S", "18h", 0.1569, 0.8431, 0.0811]], "relaxed_in": "r²SCAN", "starting_structure": "a calculated one from the Materials Project"}, "ground_state": {"method": "r²SCAN", "program": "our DFT code", "energy_above_hull_meV_per_atom": 0, "magnetic_order": "antiferromagnetic"}, "notes_on_the_results": {"notes": ["Part of Sn 5p lies far down, among the s bands, which pull its lower mark down to −13.8 eV, and can pull its centre too, which comes out at −6.78 eV, so neither is given as a value.", "The remaining notes are on the crystal's structure and ground state.", "Without a U, the gap in r²SCAN of a compound with moments on an open d shell can be several times too narrow."]}, "run_times": {"this_property": ["Our DFT code, r²SCAN single point with density of states (28 atoms, 48 k-points, 384-point k-mesh for the density of states, spin-polarised): 95 s on 16 vCPUs (AMD EPYC)."]}}